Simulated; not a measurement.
{"formula": "Zr2NbSn", "space_group": "P4/mmm", "property": "electric field gradients and quadrupole couplings", "method": {"name": "r²SCAN", "program": "dft", "known_error": "In our tests on 74 crystals, 83 quadrupole couplings of various elements lay typically 10% from the measured ones, and within 25% four times in five, though small ones can be far off."}, "notes": ["The gradients are for atoms at rest. Vzz is the tensor's principal value of largest size. A coupling is the size of eQVzz/h, for the isotope's tabulated quadrupole moment Q (Stone, IAEA, INDC(NDS)-0833, 2021).", "Spin–orbit coupling is left out, which can move the gradients at and beside Sn. In our tests it moved some heavy elements' by next to nothing, and Bi's in Bi₂Se₃ by over half."], "caution": "Some of these results are doubtful; see the notes after them.", "structure": {"cell": {"a": 4.679, "c": 3.825}, "sites": [["Zr", "2e", 0, 0.5, 0.5], ["Nb", "1a", 0, 0, 0], ["Sn", "1c", 0.5, 0.5, 0]], "relaxed_in": "r²SCAN", "starting_structure": "a calculated one from the Alexandria database"}, "values": {"sites": {"Zr": {"Vzz_1e21_V_per_m2": -5.8, "asymmetry": 0.33, "isotope": "91Zr", "quadrupole_coupling_size_MHz": 24.7, "highest_NQR_line_MHz": 7.26}, "Nb": {"Vzz_1e21_V_per_m2": -3.0, "asymmetry": 0.0, "Vzz_axis": "along c", "isotope": "93Nb", "quadrupole_coupling_size_MHz": 23.2, "highest_NQR_line_MHz": 3.87}, "Sn": {"Vzz_1e21_V_per_m2": 1.32, "asymmetry": 0.0}}}, "ground_state": {"method": "r²SCAN", "program": "dft", "energy_above_hull_meV_per_atom": 82, "magnetic_order": "none"}, "notes_on_the_results": {"notes": ["By Löwdin's projections, Nb's d orbitals hold 4.49 electrons, and dxy + dx²−y² − (dxz + dyz)/2 − dz² is −0.03, with z along the axis of Vzz. These counts move charge from anions to cations, so they compare only between sites with like neighbours, and to about 0.03 electron. A positive imbalance makes Vzz more positive, but uneven p orbitals, which aren't counted, often outweigh it.", "At Zr and Sn, a coarser mesh of k-points may change the gradient by up to a quarter, or by 0.04 × 10²¹ V/m² where it is small."]}, "run_times": {"this_property": ["r²SCAN single point with electric field gradients (4 atoms, 11,560 k-points): 14 s on 16 vCPUs (Intel Xeon).", "r²SCAN single point with electric field gradients (4 atoms, 4,536 k-points): 27 s on 4 vCPUs (Intel Xeon).", "r²SCAN single point (4 atoms, 2,352 k-points): 20 s on 4 vCPUs (Intel Xeon).", "Together these used 6.9 vCPU-minutes."]}}